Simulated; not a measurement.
{"formula": "ThNiAs", "space_group": "I4_1md", "property": "optical response and colour of a metal", "method": {"name": "r²SCAN", "program": "dft", "known_error": "In our tests on 21 metals, its reflectance near 633 nm missed the measured one by 4 percentage points in the median, but by 19 to 28 in copper, TiN and AuAl₂, and in an earlier test by 38 in VN."}, "notes": ["The spectrum is that of independent particles, without local fields or spin–orbit coupling. The free electrons' damping isn't calculated, but taken as 0.1 eV. The transitions between bands are smeared by 0.1 eV, and their lifetimes, which would smooth peaks and dips, are left out.", "A reflectance is a flat surface's at normal incidence, and the colour is that of its mirror reflection in daylight. They and ε are means over polarisations. The film is free-standing and has that mean ε, and the sunlight is AM1.5G. The sphere is far smaller than the wavelength, and a value for a range is a mean over photon energy. The dip is the lowest clear local minimum from 390 to 750 nm, and its place is only rough.", "The lowest plasmon is taken as the first energy at which ε₁ rises through zero with an ε₂ under 2, or under 5 if that zero is sharp. The strongest peak of energy loss can lie far higher. Over 8 eV ε₁ often grazes zero, so the plasmon can be many eV wide, and another zero could have counted. Its energy hasn't been tested against measurement."], "values": {"unscreened_plasma_energy_of_free_electrons_eV": 2.7, "least_unscreened_plasma_energy_over_polarisations_eV": 2.02, "polarisation_of_plasmon_and_onset": "across c", "lowest_plasmon_eV": 15.19, "interband_onset_eV": null, "reflectance_percent": {"450 nm": 41, "550 nm": 48, "633 nm": 46, "650 nm": 46}, "permittivity_at_633_nm": {"ε1": 9.0, "ε2": 17}, "dip_in_reflectance": {"wavelength_nm": 740, "reflectance_percent": 44}, "interband_ε2": {"0.5 eV": 24, "0.75 eV": 26, "1 eV": 21, "1.25 eV": 24, "1.5 eV": 17, "2 eV": 18, "3 eV": 12, "5 eV": 8.6}, "colour_CIELAB": {"L*": 74, "a*": -4, "b*": 6, "C*": 7}, "sunlight_absorbed_by_an_opaque_piece_percent": 52, "daylight_through_a_10_nm_film_percent": 25, "width_of_hyperbolic_range_eV": 0.0, "absorption_of_a_small_sphere_in_water_um2_per_um3": {"400 to 700 nm": 14, "700 to 1350 nm": 5.4}, "mean_interband_ε2_from_800_to_2500_nm": 23}, "structure": {"cell": {"a": 4.083, "c": 14.153}, "sites": [["Th", "4a", 0, 0, 0], ["Ni", "4a", 0, 0, 0.4148], ["As", "4a", 0, 0, 0.5823]], "relaxed_in": "r²SCAN", "starting_structure": "a calculated one from the Open Quantum Materials Database"}, "ground_state": {"method": "r²SCAN", "program": "dft", "energy_above_hull_meV_per_atom": 0, "magnetic_order": "none"}, "notes_on_the_results": {"notes": ["The free electrons' plasma energy is 2.70 eV (3.0 across c and 2.0 along c). The plasmon is given for light polarised across c, where the crystal conducts best. That polarisation's ε₁ first rises through zero at 0.56 eV, but with an ε₂ of 26 that is too damped to count as a plasmon. The lowest zero that is sharp, or has little loss, is the plasmon at 15.19 eV.", "Up to 8 eV, the mean ε₂ of the transitions between bands has local peaks of 27 at 0.6 eV, 19 at 2.2 eV and 12 at 5.5 eV. For light polarised across c, the ε₂ of the transitions between bands is already over 1 at 0.3 eV, the lowest energy that is looked at, so no onset is given. A clear window, in which it stays under 1 just above the plasmon, is looked for only where the plasmon lies under 5 eV.", "At 633 nm, depending on the polarisation, it reflects 44% across c and 51% along c, a contrast of 7 points.", "The absorption of a small sphere of it in water has no strong, clear peak between 0.5 and 5 eV, but rises to 43 μm² per μm³ by 5 eV. The sphere's plasmon needs ε₁ near −3.5 and a small ε₂.", "From 5.51 eV to 6.33 eV, ε₁ is negative for one polarisation and positive for another, and that is the widest of several such stretches. But to count as hyperbolic it has to be larger in size than ε₂ in both, and no such range is 0.05 eV wide. Within that stretch it comes nearest at 6.06 eV, where ε is 1.1 + 9.5i across c and −1.2 + 10i along c."]}, "run_times": {"this_property": ["r²SCAN single point with independent-particle optics (6 atoms, 512 k-points, 115 bands, k·p interpolation between the k-points): 2.0 min on 4 vCPUs (Intel Xeon)."]}}